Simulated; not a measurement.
{"formula": "Hf2MoB2", "space_group": "P4/mbm", "property": "plasma frequency and Fermi velocity", "method": {"name": "r²SCAN", "program": "The DFT code and BoltzTraP2 26.3.1", "known_error": "In our tests on 28 metals, its plasma frequencies missed the measured ones by 13% in the median and were mostly too high, most of all in the magnets Fe and FeSn, at 1.7 and 2.6 times the measured."}, "notes": ["BoltzTraP2 interpolated the bands from 165 irreducible k-points. The sums over the Fermi surface are at 300 K, without spin–orbit coupling. The plasma frequency is Drude's, unscreened. All electrons are taken to have one mean free path λ, which isn't calculated. Correlations that make electrons heavier are left out."], "structure": {"cell": {"a": 6.289, "c": 3.366}, "sites": [["Hf", "4g", 0.1846, 0.6846, 0], ["Mo", "2b", 0, 0, 0.5], ["B", "4h", 0.3967, 0.8967, 0.5]], "relaxed_in": "r²SCAN", "starting_structure": "a calculated one from the Alexandria database"}, "values": {"plasma_frequency_eV": 4.79, "rms_fermi_velocity_1e5_m_per_s": 5.07, "resistivity_times_mean_free_path_1e-16_ohm_m2": 11.4, "lowest_plasma_frequency_eV": 4.08, "highest_plasma_frequency_eV": 5.96, "resistivity_times_mean_free_path_along_best_axis_1e-16_ohm_m2": 7.28, "resistivity_times_mean_free_path_along_worst_axis_1e-16_ohm_m2": 15.8}, "ground_state": {"method": "r²SCAN", "program": "dft", "energy_above_hull_meV_per_atom": 28, "magnetic_order": "none"}, "notes_on_the_results": {"notes": ["The plasma frequency is 4.08 eV in the ab plane and 5.96 along c, with a root mean square of 4.79. On their own k-mesh, these sums have 0.45 states per eV and atom at the Fermi level.", "The resistivity times λ is 15.8 × 10⁻¹⁶ Ω m² in the ab plane and 7.28 along c, with a harmonic mean of 11.4."]}, "run_times": {"this_property": ["r²SCAN single point with band energies (10 atoms, 350 k-points, bands at 74 k-points): 18 s on 4 vCPUs (AMD EPYC).", "r²SCAN single point with band energies, 2 runs (10 atoms, 350 k-points): 6 s (bands at 165 k-points) and 11 s (bands at 320 k-points) on 16 vCPUs (AMD EPYC).", "BoltzTraP2, band interpolation and Boltzmann transport, 2 runs (10 atoms, 8 bands): 4 s (74 irreducible k-points) and 4 s (165 irreducible k-points) on 4 vCPUs (AMD EPYC).", "Together these used 6.3 vCPU-minutes."]}}